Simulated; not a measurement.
{"formula": "CoScCl6", "space_group": "C2", "property": "relaxed structure and formation energy", "method": {"name": "r²SCAN+U+rVV10 (U = 2.3 eV on Co)", "program": "dft", "known_error": "On oxides and halides with a U in our tests, it missed measured formation enthalpies by 0.03 eV per atom and volumes by 2% on average. Its competing phases and elements may have used any of our builds. Put on one zero, their energies agreed within 0.13 meV per atom in nine of ten, but about one magnetic run in fifty ended in another state."}, "notes": ["The hull is built from a list of measured and predicted phases of these elements, in the same method. Most of those were relaxed by a learned potential and then loosely by DFT, which in a few left the potential's cell as it was.", "The energies of the metals with a U, and of O₂, F₂ and Cl₂, each have a shift that is fitted to measured formation enthalpies.", "A label such as Cl1 counts that element's sites, in the structure's order.", "Through its 6 Cl, Co shares edges with 3 Sc. Through its 6 Cl, Sc shares edges with 3 Co.", "Our list of phases has no other structure of this formula, so none was compared.", "In a compound of low-spin Fe, Co or Ni without moments, the gap in r²SCAN+U+rVV10 can be too wide as well as too narrow."], "structure": {"cell": {"a": 6.061, "b": 10.476, "c": 6.095, "beta": 108.96}, "sites": [["Co", "2a", 0, 0, 0], ["Sc", "2a", 0, 0.667, 0], ["Cl", "4c", 0.2205, 0.8469, 0.2342], ["Cl", "4c", 0.2286, 0.0032, 0.7712], ["Cl", "4c", 0.2318, 0.15, 0.2319]], "relaxed_in": "r²SCAN+U+rVV10 (U = 2.3 eV on Co)", "before_relaxation": {"source": "a calculated one from the Open Quantum Materials Database", "space_group": "C2", "cell": {"a": 6.085, "b": 10.517, "c": 6.326, "beta": 108.7}, "sites": [["Co", "2a", 0, 0, 0], ["Sc", "2a", 0, 0.667, 0], ["Cl", "4c", 0.2167, 0.8475, 0.2264], ["Cl", "4c", 0.2268, 0.0048, 0.7776], ["Cl", "4c", 0.2319, 0.1482, 0.2243]]}}, "values": {"formation_energy_eV_per_atom": -1.541, "energy_above_hull_meV_per_atom": 69, "band_gap_eV": 2.32, "gap_is_direct": false, "least_direct_gap_eV": 2.48, "density_g_per_cm3": 2.87, "volume_Å3_per_atom": 22.88, "magnetic_order": "none", "dimensions_of_bonding": 2, "is_polar": true, "nearest_neighbours_Å": {"Co–Cl": 2.26, "Sc–Cl": 2.47}, "neighbours": {"Co": "6 Cl (2 at 2.26 and 4 at 2.27 Å) [CoCl₆ octahedron]", "Sc": "6 Cl (2 at 2.47 and 4 at 2.48 Å) [ScCl₆ octahedron, angles 80 to 94°]", "Cl1": "1 Co at 2.27 Å and 1 Sc at 2.48 Å (Co–Cl–Sc 94°)", "Cl2": "1 Co at 2.26 Å and 1 Sc at 2.47 Å (Co–Cl–Sc 95°)", "Cl3": "1 Co at 2.27 Å and 1 Sc at 2.48 Å (Co–Cl–Sc 95°)"}, "shortest_distances_of_other_pairs_Å": {"Co–Sc": 3.49}, "lowest_mixture_of_other_formulas": [{"formula": "ScCl3", "space_group": "R-3", "share_of_atoms": 0.5, "formation_energy_eV_per_atom": -2.426, "structure_is_from": "the Materials Project"}, {"formula": "CoCl2", "space_group": "R-3m", "share_of_atoms": 0.375, "formation_energy_eV_per_atom": -1.06, "structure_is_from": "the Materials Project"}, {"formula": "Cl2", "share_of_atoms": 0.125}], "energy_above_that_mixture_meV_per_atom": 69}, "notes_on_the_results": {"notes": ["DFT reaches this structure both by itself and after a learned potential has taken the relaxation's first steps. No distortion of lower symmetry was looked for, except any that an order of spins or orbitals brings, so the crystal may be unstable against one.", "The strongest bonds, judged by their lengths, form layers, and the shortest contact between those is Cl–Cl at 3.56 Å.", "The formation energy is relative to Co's fitted energy, hcp Sc (ferromagnetic in r²SCAN+rVV10, unlike the real metal; the moments lower that metal by about 40 meV per Sc atom) and Cl₂'s fitted energy.", "This is the lowest state found from five collinear starts. With the two compared states relaxed and with the full k-points, this state lies 66 meV per Co below parallel spins. Of the final runs with clear moments, the lowest is antiferromagnetic, with moments of up to 3.0 μB, and lies 63 meV per Co above the ground state.", "Occupations of the d shells' natural orbitals, out of 1 for each spin, with U = 2.3 eV on Co: Co, 0.99 × 3, 0.38 × 2 in both spins.", "A run that starts from free atoms' orbitals, with high parallel spins, ends instead in another insulating state with moments of 2.9 μB. That lies 72 meV per atom above the lowest state that a search of the orbitals finds, with both on a starting guess that a learned potential had relaxed and DFT hadn't.", "The band gap is indirect, from the zone-boundary point k = (0, 1, 0) to the zone-boundary point k = (0, 1, 0.5). The least direct gap lies at the zone-boundary point k = (0, 1, 0). Here k is in the reciprocal axes of the conventional cell."]}, "run_times": {"relaxation_and_ground_state": ["The learned potential PET-OMat, first guess at the structure, which DFT may not use (8 atoms): 10 s on 4 vCPUs (AMD EPYC).", "r²SCAN+U+rVV10 single point, 7 runs (8 atoms): from 11 s (60 k-points, light settings) to 50 s (45 k-points, spin-polarised) on 4 vCPUs, summing to 2.8 min.", "r²SCAN+U+rVV10 single point, 7 runs (spin-polarised, light settings): from 10 s (8 atoms, 135 k-points) to 35 s (8 atoms, 160 k-points) on 16 vCPUs (Intel Xeon), summing to 2.5 min.", "r²SCAN+U+rVV10 search for the lowest filling of the orbitals, 3 runs (8 atoms, spin-polarised, light settings): from 91 s to 2.9 min (both of those: 18 k-points) on 4 vCPUs (AMD EPYC), summing to 7.3 min.", "r²SCAN+U+rVV10 relaxation, 11 runs: from 10 s (8 atoms, 6×6×6 k-mesh, 6 steps) to 49 s (16 atoms, 32 k-points, spin-polarised, 8 steps) on 16 vCPUs, summing to 4.5 min.", "r²SCAN+U+rVV10 single point with band energies, 2 runs (8 atoms, 6×6×6 k-mesh): 8 s (bands at 42 k-points) and 14 s (bands at 114 k-points) on 16 vCPUs (Intel Xeon).", "Together these used 2.7 vCPU-hours."]}}